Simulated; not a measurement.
{"formula": "Sr2InNbO6", "space_group": "P2_1/c", "property": "the electronic and static permittivities, Born charges and optical vibrations at Γ", "method": {"name": "the dielectric response, starting from the crystal as relaxed in HSE06", "program": "our DFT code", "run_in": "HSE06", "by_quantity": ["birefringence: HSE06, of the electrons alone, at long wavelengths; in size", "refractive index: HSE06, of the electrons alone, at long wavelengths"], "in_general": "Perturbation theory gives the electronic permittivity and, except in most magnets, the Born charges. Where it can't take the ground state's functional, another stands in. Harmonic vibrations give the ions' part. Against measurements, r²SCAN's electronic permittivity was typically 5% off (HSE06's 2%), at worst 31% high or 66% low, and the top frequency 3%. Across 120 crystals, r²SCAN's static permittivity was typically 4% off below 20, and 21% above. Our DFT code gives the electrons' response and force constants. A repeat uses VASP. Our own scripts take slopes where runs give only forces or Berry phases, impose symmetry and sum rules, find the modes, and apply Gonze and Lee's formulas.", "caveats": ["Our DFT code calculated the response to a field and the vibrations at Γ by perturbation theory in HSE06, for the relaxed crystal. The force constants come from a coarser k-mesh than usual, and are corrected by the change that r²SCAN shows between the two. The field's k-mesh was a little too coarse. So the response is corrected by two thirds of the change that r²SCAN shows from that mesh to a converged one, since HSE06's electronic permittivity changed by about that share in our tests.", "Those differ slightly, which adds to the error of any difference between the runs, and can by itself fail a check."]}, "values": {"electronic_permittivity": 4.1, "static_permittivity": 26.1, "refractive_index": 2.024, "birefringence": 0.008, "lowest_optical_vibration_at_Γ_in_cm⁻¹": 92, "highest_vibration_at_Γ_without_the_longitudinal_shift_in_cm⁻¹": 807, "highest_vibration_at_Γ_with_the_longitudinal_shift_in_cm⁻¹": 807}, "structure": {"cell": {"a": 5.717, "b": 5.76, "c": 9.921, "beta": 125.27}, "sites": [["Sr", "4e", 0.2435, 0.0309, 0.7495], ["In", "2a", 0, 0, 0], ["Nb", "2d", 0.5, 0, 0.5], ["O", "4e", 0.1915, 0.2049, 0.465], ["O", "4e", 0.259, 0.7261, 0.4624], ["O", "4e", 0.3301, 0.017, 0.261]], "relaxed_in": "HSE06", "starting_structure": "a measured one from the Crystallography Open Database"}, "notes_on_the_results": {"notes": ["Our DFT code calculated the response to a field and the vibrations at Γ by perturbation theory in HSE06, for the relaxed crystal. The force constants come from a coarser k-mesh than usual, and are corrected by the change that r²SCAN shows between the two. The field's k-mesh was a little too coarse. So the response is corrected by two thirds of the change that r²SCAN shows from that mesh to a converged one, since HSE06's electronic permittivity changed by about that share in our tests. Uncorrected, its mean is 4.02.", "Electronic permittivity ε∞, with the ions held: 4.09 along b, and from 4.08 to 4.11 in the plane of a and c, with a mean of 4.10. Well below the gap and above the vibrations, the mean gives a refractive index of 2.024, and the birefringence is 0.008.", "Born charges in e, as means over directions: Sr +2.51, In +4.05, Nb +6.70, O1 −2.62 (principal values −4.19, −1.86 and −1.81), O2 −2.63 (principal values −4.24, −1.84 and −1.81), O3 −2.63 (principal values −4.21, −1.92 and −1.75).", "Static permittivity, with the ions free and the cell held: 27.2 along b, and from 23.8 to 27.3 in the plane of a and c, with a mean of 26.1. Of the 22.0 that the ions add to the mean, 2.91 comes from the vibration at 207 cm⁻¹ (kinetic energy 51% O and 45% In), 2.24 from that at 195 cm⁻¹ (48% O, 33% In and 15% Nb) and 2.05 from that at 133 cm⁻¹ (53% Sr, 21% In and 17% O). The lowest vibration that adds 0.1 or more is at 96 cm⁻¹ (84% Sr), and adds 0.41. The polar vibrations' mean frequency, weighted by what each adds and taken over inverse squares, is 176 cm⁻¹.", "Optical vibrations at Γ, without the longitudinal shift, run from 92 to 807 cm⁻¹, and number 57. The lowest one's kinetic energy is 68% Sr, 11% O, 11% Nb and 10% In, and the highest one's 100% O. With the field that a long polar wave brings, the polar vibrations reach 739 cm⁻¹ at most, so the highest frequency is still the 807 of one that isn't polar."]}, "run_times": {"this_calculation": ["Our DFT code, HSE06 DFPT Γ-point phonons with their ground state (20 atoms, 18 k-points): 6.8 min on 16 vCPUs (AMD EPYC).", "Our DFT code, r²SCAN DFPT Γ-point phonons with their ground state, 2 runs (20 atoms): 16 s (18 k-points) and 28 s (36 k-points) on 16 vCPUs (AMD EPYC).", "Our DFT code, HSE06 single point (20 atoms, 8 k-points): 9 s on 16 vCPUs (AMD EPYC).", "Our DFT code, HSE06 DFPT permittivity and Born charges with their ground state (20 atoms, 8 k-points): 4.6 min on 16 vCPUs (Intel Xeon).", "Our DFT code, r²SCAN DFPT permittivity and Born charges with their ground state (20 atoms, 8 k-points): 76 s on 4 vCPUs (AMD EPYC).", "Our DFT code, r²SCAN DFPT permittivity and Born charges with their ground state (20 atoms, 36 k-points, further k-points of its own for the field's response): 13 s on 16 vCPUs (AMD EPYC).", "Together these used 3.4 vCPU-hours."]}}